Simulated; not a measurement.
{"formula": "Ba3Al2Ge2", "space_group": "Immm", "property": "vacancy", "of": {"defect": "Ba vacancy", "site": ["Ba", "4j", 0.5, 0, 0.1839], "charge": 0}, "method": {"name": "r²SCAN supercell, relaxed in a fixed cell", "program": "dft", "known_error": "In 25 pure metals the vacancy's energy was 0.3 eV from the measured one on average and up to 1.1 eV off; no alloy or metallic compound was checked, and of magnetic compounds only two oxides, whose O vacancies were 0.3 and 0.9 eV too high."}, "notes": ["It is in a supercell of 56 atoms that repeats every 10.1 Å.", "Its cell was run without spin, so no moment was looked for.", "In the compound the chemical potential of Ba is at most its element's, and wherever it is lower, the vacancy costs less by as much.", "An element's sites are numbered in the order in which the structure lists them."], "structure": {"cell": {"a": 4.348, "b": 5.165, "c": 20.018}, "sites": [["Ba", "2a", 0, 0, 0], ["Ba", "4j", 0.5, 0, 0.1839], ["Al", "4i", 0, 0, 0.4353], ["Ge", "4j", 0.5, 0, 0.3651]], "relaxed_in": "r²SCAN", "starting_structure": "a calculated one from the Materials Project"}, "values": {"formation_energy_with_its_atom_put_in_its_element_eV": 2.04, "the_same_with_no_atom_moved_eV": 2.42, "element_as": "bcc Ba (space group Im-3m)", "change_of_net_moment_muB": null}, "ground_state": {"method": "r²SCAN", "program": "dft", "energy_above_hull_meV_per_atom": 0, "magnetic_order": "none"}, "notes_on_the_results": {"notes": ["Of the sites that DFT relaxed, the cheapest is Ba2.", "Relaxing moves the nearest atoms: 5 Ge by 0.15 Å outwards on average; 2 Al by 0.07 Å inwards.", "A learned potential (PET-OMat) gave DFT its first guesses, and found no other low minimum by pushing the atoms around this vacancy. Also relaxed: Ba1, 1.01 eV higher (its largest move is Ba's 0.15 Å). That comparison is only on the relaxation's coarser k-points."]}, "run_times": {"this_property": ["The learned potential PET-OMat, relaxations of a supercell with a vacancy (55 atoms, 2 defect positions): 22 s on 16 vCPUs (Intel Xeon).", "r²SCAN relaxation in a fixed cell, 3 runs (8 k-points): from 18 s (55 atoms, 4 steps) to 34 s (55 atoms, 5 steps) on 16 vCPUs (AMD EPYC), summing to 83 s.", "r²SCAN single point, 4 runs: from 15 s (55 atoms, 8 k-points) to 1.8 min (55 atoms, 108 k-points) on 16 vCPUs (AMD EPYC), summing to 2.9 min.", "r²SCAN single point (7 atoms, 64 k-points): 5 s on 4 vCPUs (AMD EPYC).", "Together these used 74 vCPU-minutes.", "Its runs, timed or not, include those on the perfect crystal, but not any shared ones behind its element's energy."]}}